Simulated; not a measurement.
{"formula": "Zr3RhCu2", "space_group": "Cmmm", "property": "relaxed structure and formation energy", "method": {"name": "r²SCAN", "program": "dft", "known_error": "On alloys and other crystals with few anions or none in our tests, it missed measured formation enthalpies by 0.05 eV per atom and volumes by 1.5% on average. Its competing phases and elements may have used any of our builds. Put on one zero, their energies agreed within 0.13 meV per atom in nine of ten, but about one magnetic run in fifty ended in another state."}, "notes": ["A learned potential took the relaxation's first steps, and DFT finished it. No distortion of lower symmetry was looked for, except any that an order of spins or orbitals brings, so the crystal may be unstable against one.", "The hull is built from a list of measured and predicted phases of these elements, in the same method. Most of those were relaxed by a learned potential and then loosely by DFT, which in a few left the potential's cell as it was.", "In our tests the cohesive energies of 22 transition metals missed by 0.4 eV per atom on average, and a compound carries its elements' errors in proportion.", "The states at the Fermi level are averaged over about 0.1 eV.", "A label such as Zr1 counts that element's sites, in the structure's order.", "The formation energy is relative to ω-Zr (lower in r²SCAN than its usual form), fcc Rh and fcc Cu.", "Our list of phases has no other structure of this formula, so none was compared."], "values": {"formation_energy_eV_per_atom": -0.353, "energy_above_hull_meV_per_atom": 57, "cohesive_energy_eV_per_atom": 5.4, "band_gap_eV": 0.0, "states_at_fermi_level_per_eV_per_atom": 0.91, "unenhanced_sommerfeld_coefficient_mJ_per_K2_per_mol_of_atoms": 2.14, "density_g_per_cm3": 8.01, "volume_Å3_per_atom": 17.4, "magnetic_order": "none", "dimensions_of_bonding": 3, "is_polar": false, "nearest_neighbours_Å": {"Zr–Cu": 2.78, "Zr–Rh": 2.81}, "neighbours": {"Zr1": "4 Rh at 2.83 Å, 4 Cu at 2.89 Å and 6 Zr (4 at 3.22 and 2 at 3.33 Å)", "Zr2": "6 Cu (2 at 2.78 and 4 at 2.83 Å), 2 Rh at 2.81 Å and 6 Zr (2 at 3.22, 2 at 3.27 and 2 at 3.33 Å)", "Rh": "8 Zr (4 at 2.81 and 4 at 2.83 Å) and 4 Cu at 3.29 Å", "Cu": "8 Zr (2 at 2.78, 4 at 2.83 and 2 at 2.89 Å), 4 Cu (2 at 3.12 and 2 at 3.33 Å) and 2 Rh at 3.29 Å"}, "shortest_distances_of_other_pairs_Å": {"Rh–Rh": 3.33}, "lowest_mixture_of_other_formulas": [{"formula": "Zr2RhCu", "space_group": "P2_1/m", "share_of_atoms": 0.567, "formation_energy_eV_per_atom": -0.532, "structure_is_from": "Alexandria"}, {"formula": "Zr7Cu10", "space_group": "Cmce", "share_of_atoms": 0.283, "formation_energy_eV_per_atom": -0.183, "structure_is_from": "the Materials Project"}, {"formula": "Zr4RhCu", "space_group": "P4/nbm", "share_of_atoms": 0.15, "formation_energy_eV_per_atom": -0.377, "structure_is_from": "our own calculations"}], "energy_above_that_mixture_meV_per_atom": 57}, "structure": {"cell": {"a": 4.58, "b": 13.706, "c": 3.327}, "sites": [["Zr", "2a", 0, 0, 0], ["Zr", "4i", 0, 0.3351, 0], ["Rh", "2c", 0.5, 0, 0.5], ["Cu", "4j", 0, 0.1726, 0.5]], "relaxed_in": "r²SCAN", "before_relaxation": {"source": "a calculated one from the Alexandria database", "space_group": "Cmmm", "cell": {"a": 4.606, "b": 13.79, "c": 3.356}, "sites": [["Zr", "2a", 0, 0, 0], ["Zr", "4i", 0, 0.3345, 0], ["Rh", "2c", 0.5, 0, 0.5], ["Cu", "4j", 0, 0.1705, 0.5]]}}, "notes_on_the_results": {"notes": ["No lower state came from starting with parallel or opposed spins."]}, "run_times": {"relaxation_and_ground_state": ["The learned potential PET-MAD, first guess at the structure, which DFT may not use (6 atoms): 11 s on 4 vCPUs (AMD EPYC).", "r²SCAN single point, 18 runs: from 7 s (6 atoms, 320 k-points, light settings) to 35 s (6 atoms, 320 k-points, spin-polarised, light settings) on 4 vCPUs (AMD EPYC), summing to 6.3 min.", "r²SCAN relaxation (6 atoms, 384 k-points, 6 steps): 22 s on 4 vCPUs (AMD EPYC).", "r²SCAN single point with band energies (6 atoms, 384 k-points, bands at 318 k-points): 8 s on 16 vCPUs (AMD EPYC).", "Together these used 30 vCPU-minutes."]}}